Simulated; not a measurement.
{"material": "Im-3m V(110) on Pnma TiSi(110)", "family": "joints between two conductors", "design": {"substrate": "TiSi", "film": "V", "fit": 1}, "method": "One abrupt interface between two stoichiometric slabs in vacuum, at 0 K, with the film strained to the substrate. Each crystal was relaxed beforehand in r²SCAN+rVV10 in VASP. The learned potential PET-MAD ranked its faces and endings, and with D3 chose the arrangement, and but for a ferromagnet set the film's thinning and inner displacements and each slab's far face, which DFT holds as they are. r²SCAN+rVV10 in our DFT code (PAW, 480 eV, dipole correction) relaxed up to 6 Å on each side of the interface, and the same atoms of each slab alone, for up to three pairs of endings. The values are those of the pair with the highest work of separation less what its two cuts cost in the potential.", "check_against_measurements": {"summary": "The works were compared with published values for 30 pairs. The 6 pairs of solid elements, whose values rest on estimated surface energies, were 0.27 J/m² off (root mean square), but the 24 of a metal on a carbide, nitride or boride, mostly measured as liquid drops and then raised by 28% (the median by which the solid metals' calculated surface energies exceed their liquids' measured surface tensions), were 1.3 J/m² too high on average, and their differences hardly beat predicting none (1.15 against 1.26 J/m²). The work functions of 41 faces, nearly all of elements, were 0.31 eV off, and 0.11 eV too low on average. Works between other compounds, and the distance, are unchecked. About a fifth of the library was added after this comparison: most of its magnets, ordered alloys and semimetals, every crystal of over 24 atoms, and those with Pr, Nd or a noble gas.", "properties": {"work of separation": {"bar": "missed, with an error in a change of 1.18 J/m², against a bar of 0.45 and 1.44 for predicting no change", "least_change_taken_as_resolved": "1.45 J/m²"}, "contact potential": {"bar": "missed, with an error in a change of 0.41 eV, against a bar of 0.30 and 0.82 for predicting no change", "least_change_taken_as_resolved": "0.45 eV"}}}, "known_limit": "Where a line on other endings gives only their values, their warnings weren't printed. Such an ending may have a field, charge in its bands, next to no gap or rearranged atoms, as about half of those in a test of junctions did.", "warnings": ["Nothing tests whether the two crystals would react, or whether this interface could be grown. Other faces, endings or oxygen contents can give very different values."], "caution": "Some of these results are doubtful; see the notes after them.", "substrate": {"formula": "TiSi", "space_group": "Pnma", "lattice_lengths_A": [6.5, 3.627, 4.988], "face": "(110)", "cells_in_the_ending": 1, "outer_planes_before_relaxing": "Ti, Si₂ at 0.6 Å, Ti at 1.1 Å, Ti at 1.6 Å", "bare_work_function_eV": 4.1}, "film": {"formula": "V", "space_group": "Im-3m", "lattice_lengths_A": [2.979, 2.979, 2.979], "face": "(110)", "cells_in_the_ending": 1, "outer_planes_before_relaxing": "V, V at 2.1 Å", "bare_work_function_eV": 4.99}, "fit": "6 cells of V(110) on 1 of TiSi(110), with [1-1-1] along [001], in 37.1 Å² and 68 atoms; the film is strained by +2.0% and −3.3% in the plane and +1.2% along its normal", "values": {"work_of_separation_J_per_m2": 4.22, "shortest_distance_across_A": 2.39, "contact_potential_eV": 0.89}, "standard_errors": {}, "definitions": {"work_of_separation_J_per_m2": "The energy to part the interface into two relaxed slabs, with the film still strained.", "shortest_distance_across_A": "The shortest distance between an atom of the substrate and one of the film.", "contact_potential_eV": "The film's work function less the substrate's, on the bare faces that join."}, "search": ["the learned potential PET-MAD, with D3's dispersion, relaxed 32 placings of 2 pairs of endings, and has a work of separation of 4.70 J/m² for this one", "TiSi ends, before relaxing and in one cell of its face, in Ti, Si₂ at 0.6 Å, Ti at 1.1 Å, Ti at 1.6 Å"], "other_endings": ["in the same DFT with TiSi ending in Si, Ti at 0.4 Å, Ti at 0.9 Å, Si₂ at 1.4 Å, which ranks 0.21 J/m² behind: contact potential +0.62 eV and work of separation 4.07 J/m²"], "bonding": "shortest distance across 2.39 Å (V–Si, the film's atom first); contacts within 1.17 times their covalent radii and 0.7 Å of both atoms' shortest: V–Si 32.3 per nm² at 2.39–2.92 Å, V–Ti 21.5 per nm² at 2.53–3.13 Å", "structure": {"cell_A": [[4.988, 0.0, 0.0], [0.0, 7.443, 0.0], [0.0, 0.0, 38.4]], "symbols": "Ti Si Si Ti Ti Si Si Ti Ti Si Si Ti Ti Si Si Ti Ti Si Si Ti Ti Si Si Ti Ti Si Si Ti Ti Si Si Ti V V V V V V V V V V V V V V V V V V V V V V V V V V V V V V V V V V V V", "substrate_atoms": 32, "positions_from_the_learned_potential_A": [[1.95, 5.65, 7.3], [4.44, 4.84, 7.37], [1.78, 0.67, 7.6], [4.37, 7.33, 8.25], [0.64, 2.79, 8.68], [3.18, 2.09, 8.85], [0.68, 5.23, 9.36], [3.12, 4.49, 9.74], [1.85, 7.37, 10.18], [4.24, 6.61, 10.64], [1.8, 2.36, 10.88], [4.35, 1.62, 11.28], [0.64, 4.47, 11.79], [3.21, 3.74, 12.18], [0.72, 6.94, 12.45], [3.13, 6.19, 12.87], [1.85, 1.63, 13.34], [4.27, 0.86, 13.76], [1.79, 4.11, 14.02], [4.38, 3.35, 14.37], [0.61, 6.18, 14.89], [3.14, 5.43, 15.43], [0.75, 1.14, 15.62], [3.14, 0.41, 16.04], [1.72, 3.39, 16.4], [4.22, 2.61, 16.7], [1.64, 4.89, 18.65], [4.13, 4.94, 17.8], [0.69, 0.17, 18.02], [3.24, 7.26, 18.65], [0.25, 2.65, 18.85], [2.74, 2.32, 18.59], [2.58, 2.43, 31.1], [3.41, 3.67, 29.11], [2.58, 2.43, 26.95], [3.41, 3.67, 24.86], [2.59, 2.41, 22.73], [3.48, 3.72, 20.6], [3.41, 7.4, 31.1], [4.24, 1.19, 29.11], [3.41, 7.39, 26.95], [4.24, 1.18, 24.83], [3.4, 7.38, 22.71], [4.21, 1.16, 20.61], [4.24, 4.91, 31.1], [0.08, 6.15, 29.11], [4.24, 4.91, 26.95], [0.07, 6.16, 24.83], [4.23, 4.91, 22.68], [0.03, 6.16, 20.4], [0.08, 2.43, 31.1], [0.91, 3.67, 29.11], [0.08, 2.43, 26.95], [0.92, 3.67, 24.85], [0.09, 2.41, 22.77], [1.01, 3.71, 20.82], [0.91, 7.4, 31.1], [1.75, 1.19, 29.11], [0.91, 7.39, 26.95], [1.74, 1.18, 24.84], [0.9, 7.41, 22.65], [1.71, 1.13, 20.57], [1.75, 4.91, 31.1], [2.58, 6.15, 29.11], [1.74, 4.91, 26.95], [2.57, 6.15, 24.82], [1.74, 4.93, 22.76], [2.52, 6.11, 20.64]], "relaxed_positions_A": [[1.95, 5.65, 7.3], [4.44, 4.84, 7.37], [1.78, 0.67, 7.6], [4.37, 7.33, 8.25], [0.64, 2.79, 8.68], [3.18, 2.09, 8.85], [0.68, 5.23, 9.36], [3.12, 4.49, 9.74], [1.85, 7.37, 10.18], [4.24, 6.61, 10.64], [1.8, 2.36, 10.88], [4.35, 1.62, 11.28], [0.64, 4.47, 11.79], [3.21, 3.74, 12.18], [0.72, 6.94, 12.45], [3.13, 6.19, 12.87], [1.85, 1.63, 13.34], [4.29, 0.87, 13.76], [1.8, 4.11, 14.03], [4.38, 3.37, 14.38], [0.61, 6.19, 14.9], [3.14, 5.45, 15.45], [0.76, 1.14, 15.65], [3.16, 0.44, 16.04], [1.74, 3.41, 16.43], [4.24, 2.63, 16.72], [1.64, 4.91, 18.67], [4.12, 4.97, 17.86], [0.72, 0.2, 18.08], [3.26, 7.29, 18.69], [0.25, 2.67, 18.9], [2.74, 2.35, 18.61], [2.56, 2.43, 31.15], [3.39, 3.67, 29.16], [2.56, 2.42, 27.01], [3.4, 3.65, 24.9], [2.58, 2.42, 22.75], [3.49, 3.75, 20.61], [3.39, 7.39, 31.15], [4.22, 1.18, 29.16], [3.39, 7.38, 27.01], [4.22, 1.18, 24.88], [3.4, 7.38, 22.75], [4.23, 1.19, 20.66], [4.22, 4.91, 31.15], [0.07, 6.15, 29.16], [4.22, 4.9, 27.01], [0.05, 6.15, 24.89], [4.22, 4.92, 22.7], [0.03, 6.19, 20.44], [0.07, 2.43, 31.15], [0.9, 3.67, 29.16], [0.07, 2.42, 27.01], [0.9, 3.68, 24.91], [0.07, 2.42, 22.82], [1.01, 3.75, 20.89], [0.9, 7.39, 31.15], [1.73, 1.18, 29.16], [0.9, 7.38, 27.01], [1.73, 1.19, 24.9], [0.9, 7.42, 22.68], [1.72, 1.15, 20.59], [1.73, 4.91, 31.15], [2.56, 6.15, 29.16], [1.73, 4.9, 27.01], [2.55, 6.14, 24.86], [1.75, 4.94, 22.8], [2.52, 6.14, 20.69]], "largest_force_eV_per_A": 0.029}, "notes_on_the_results": {"warnings": ["The interface has rearranged, moving an atom of Si in TiSi by 1.8 Å. The work includes that, and another search could end elsewhere."]}, "run_times": ["structure search with the learned potential PET-MAD and D3 (68 atoms): 113 s on 16 vCPUs (AMD EPYC).", "r²SCAN+rVV10 relaxation of a slab in our DFT code, 5 runs (32 to 68 atoms): 26 to 171 s each on 16 vCPUs (AMD EPYC, Intel Xeon).", "r²SCAN+rVV10 single point of a slab in our DFT code, 5 runs (32 to 68 atoms): 19 to 121 s each on 16 vCPUs (AMD EPYC, Intel Xeon)."]}